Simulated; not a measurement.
{"formula": "TlCuOsBr6", "space_group": "P312", "property": "relaxed structure and formation energy", "method": {"name": "r²SCAN+rVV10", "program": "our DFT code"}, "notes": ["A learned potential took the relaxation's first steps, and DFT finished it. No distortion of lower symmetry was looked for, except any that an order of spins or orbitals brings, so the crystal may be unstable against one.", "The values with spin–orbit coupling rest on a further run, with no atom moved and the spins started along c. All the others leave it out. In our tests on six compounds, our DFT code and VASP differed by 0.01 eV per atom on average in the coupling's effect on the formation energy.", "The hull is built from a list of measured and predicted phases of these elements, in the same method. Most of those were relaxed by a learned potential and then loosely by DFT, which in a few left the potential's cell as it was.", "In our tests the cohesive energies of 22 transition metals missed by 0.4 eV per atom on average, and a compound carries its elements' errors in proportion.", "Without spin–orbit coupling, which lowers free atoms of Tl, Pb, Bi and Po, the cohesive energy is too high.", "The states at the Fermi level are averaged over about 0.1 eV.", "The formation energy is relative to hcp Tl, fcc Cu, hcp Os and solid Br₂.", "Our list of phases has no other structure of this formula, so none was compared.", "r²SCAN binds monovalent Cu in halides too weakly against divalent Cu and the metal, by 0.3 to 0.5 eV for each Cu atom in our tests against measurement. So it makes the real CuCl, CuBr and CuI unstable, and halides with less Cu too stable.", "Without a U, r²SCAN+rVV10 can turn an insulating oxide or halide with moments into a metal.", "The magnetic orders were compared without spin–orbit coupling, which is strong on Os, and can change which is lowest.", "r²SCAN+rVV10 can give a metal moments that are too large, or that the real one lacks, and can choose the wrong order."], "caution": "Some of these results are doubtful; see the notes after them.", "structure": {"cell": {"a": 6.602, "c": 7.085}, "sites": [["Tl", "1a", 0, 0, 0], ["Cu", "1d", "1/3", "2/3", 0.5], ["Os", "1f", "2/3", "1/3", 0.5], ["Br", "6l", 0.3714, 0.0121, 0.7014]], "relaxed_in": "r²SCAN+rVV10", "before_relaxation": {"source": "a calculated one from the Alexandria database", "space_group": "P312", "cell": {"a": 6.75, "c": 7.336}, "sites": [["Tl", "1a", 0, 0, 0], ["Cu", "1d", "1/3", "2/3", 0.5], ["Os", "1f", "2/3", "1/3", 0.5], ["Br", "6l", 0.3736, 0.0153, 0.6938]]}}, "values": {"formation_energy_eV_per_atom": -0.372, "energy_above_hull_meV_per_atom": 98, "cohesive_energy_eV_per_atom": 3.04, "band_gap_eV": 0.0, "states_at_fermi_level_per_eV_per_atom": 0.35, "unenhanced_sommerfeld_coefficient_mJ_per_K2_per_mol_of_atoms": 0.83, "density_g_per_cm3": 5.82, "volume_Å3_per_atom": 29.72, "magnetic_order": "ferromagnetic", "kind_of_order_is_decided_in_this_method": true, "net_moment_μB_per_formula_unit": 2.0, "formation_energy_with_spin_orbit_eV_per_atom": -0.36, "band_gap_with_spin_orbit_eV": 0.0, "states_at_fermi_level_with_spin_orbit_per_eV_per_atom": 0.5, "dimensions_of_bonding": 3, "is_polar": false, "nearest_neighbours_Å": {"Os–Br": 2.49, "Cu–Br": 2.59, "Tl–Br": 3.21}, "neighbours": {"Tl": "6 Br at 3.21 Å [TlBr₆ octahedron, angles 81 to 100°]", "Cu": "6 Br at 2.59 Å [CuBr₆ octahedron, angles 81 to 95°]", "Os": "6 Br at 2.49 Å [OsBr₆ octahedron, angles 85 to 95°]", "Br": "1 Os at 2.49 Å, 1 Cu at 2.59 Å (Os–Br–Cu 97°) and 1 Tl at 3.21 Å"}, "shortest_distances_of_other_pairs_Å": {"Cu–Os": 3.81}, "lowest_mixture_of_other_formulas": [{"formula": "Tl2OsBr6", "space_group": "P4/mnc", "share_of_atoms": 0.5, "formation_energy_eV_per_atom": -0.6, "structure_is_from": "OQMD"}, {"formula": "CuBr2", "space_group": "C2/m", "share_of_atoms": 0.333, "formation_energy_eV_per_atom": -0.422, "structure_is_from": "the Materials Project"}, {"formula": "OsBr4", "space_group": "Cmmm", "share_of_atoms": 0.139, "formation_energy_eV_per_atom": -0.218, "structure_is_by_analogy": true}, {"formula": "Os", "share_of_atoms": 0.028}], "energy_above_that_mixture_meV_per_atom": 98}, "notes_on_the_results": {"notes": ["Through its 6 Br, Tl shares corners with 6 Cu and 6 Os. Through its 6 Br, Cu shares edges with 3 Os, and corners with 6 Tl. Through its 6 Br, Os shares edges with 3 Cu, and corners with 6 Tl.", "The Os ions lie on a symmetry axis and, by a rough count from the net moment, may have their d level partly filled. Uniform strains that split it led to no clearly lower state, but no run started from a Jahn–Teller distortion that alternates from ion to ion. So r²SCAN+rVV10 could have missed a gap that needs such a distortion, or an order of the orbitals or charges.", "Spin–orbit coupling's change in the states at the Fermi level is so large that it may come from a sharp peak in the density of states, and is then unreliable."], "on_the_method": {"known_error": "On compounds with a large volume per atom in our tests, it missed measured formation enthalpies by 0.06 eV per atom and volumes by 1.7% on average. Its competing phases and elements may have used any of our builds. Put on one zero, their energies agreed within 0.13 meV per atom in nine of ten, but about one magnetic run in fifty ended in another state."}}, "run_times": {"relaxation_and_ground_state": ["The learned potential PET-MAD, first guess at the structure, which DFT may not use (9 atoms): 12 s on 4 vCPUs (AMD EPYC).", "Our DFT code, r²SCAN+rVV10 single point, 6 runs (9 atoms): from 4 s (5×5×5 k-mesh, light settings) to 11 s (150 k-points, spin-polarised, light settings) on 4 vCPUs (AMD EPYC), summing to 51 s.", "Our DFT code, r²SCAN+rVV10 single point, 12 runs (spin-polarised, light settings): from 5 s (9 atoms, 180 k-points) to 34 s (18 atoms, 96 k-points) on 16 vCPUs, summing to 2.6 min.", "Our DFT code, r²SCAN+rVV10 relaxation, 4 runs (spin-polarised): from 22 s (9 atoms, 8×8×8 k-mesh, 2 steps) to 79 s (9 atoms, 150 k-points, 7 steps) on 16 vCPUs (Intel Xeon), summing to 3.0 min.", "Our DFT code, r²SCAN+rVV10 single point with band energies, 3 runs (9 atoms, 8×8×8 k-mesh, spin-polarised): from 17 s (bands at 116 k-points) to 63 s (bands at 36 k-points) on 16 vCPUs, summing to 1.8 min.", "Our DFT code, r²SCAN+rVV10 single point with density of states (9 atoms, 81 k-points, 648-point k-mesh for the density of states, spin-polarised): 11 s on 16 vCPUs (AMD EPYC).", "Our DFT code, r²SCAN+rVV10+SOC single point with density of states (9 atoms, 81 k-points, 648-point k-mesh for the density of states): 27 s on 16 vCPUs (AMD EPYC).", "Together these used 2.2 vCPU-hours."]}}